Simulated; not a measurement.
{"formula": "Rb2UTaO6", "space_group": "Fm-3m", "property": "orbital make-up of the electronic states", "method": {"name": "r²SCAN+U (U = 1 eV on uranium), with Löwdin's projections of the states", "program": "dft", "known_error": "We haven't tested it with a U on an f shell, and without a U another choice of orbitals often changes a share by 10 to 60% of itself, and typically moves a centre by 0.1 eV, or by 0.3 for an early metal's d and 0.7 for a metal's p."}, "notes": ["The DFT code projects the states on free atoms' orbitals, made orthogonal by Löwdin's method, and our own script averages over energy, so counts and shares are approximate.", "A shell's centre is the mean energy of the middle 80% of its filled states, over all its element's atoms, and its marks are the means around their 10% and 90% points. Its count includes its share of the bonds, so a formally empty shell has one too.", "What a shell has below the lowest energy that is counted, as in the 2s bands of N, O and F, is left out, so its count can be short.", "Energies are from the valence-band top, and states are counted down to −12 eV, or −17 for Rb 4p. A shell may have gaps between its marks, so its centre is a mean and needn't be a level. Weight in a distant band can pull a mark far out, and the centre too.", "The U lowers the filled states of the shell that it acts on and raises the empty ones, so these figures depend on its size.", "In reality the 5f states of U are much changed by spin–orbit coupling and by correlation, which are left out, so their figures are only a rough guide.", "The shares of the highest filled and the lowest empty state are means over any states that are degenerate with them. Those within 0.3 eV can differ, since a flatter band nearby can outweigh that state.", "The rest of the states lies in shells that aren't named, such as most elements' outer s, or in no orbital, as between the atoms. Most metals' empty p shells aren't projected on, so their neighbours' counts and shares take in part of that weight.", "The d shell of U is wide enough to take in part of the neighbours' states, so its weight in the filled states can be too high.", "These states are calculated without spin–orbit coupling, which would split Rb 4p and Ta 5d.", "The remaining notes are on the crystal's structure and ground state.", "The ground state's moments on uranium are the spins alone, without the orbital moments that spin–orbit coupling brings. The real moments on uranium, and their order, may be quite different, or they may vanish.", "In our tests on UO₂, CeO₂ and CeF₃, the gap in r²SCAN+U was about 1 to 3 eV too narrow (against the measured gaps in Chen and Kaltsoyannis, J. Phys. Chem. C 126, 11426, 2022; Lukens et al., Chemical Science, 2023; and Itoh et al., Journal of Luminescence, 2009).", "With spin–orbit coupling a gap in r²SCAN+U is usually too narrow, so it needn't be nearer the real one than the gap without.", "r²SCAN+U can choose the wrong magnetic order, or give one to a crystal that really has none."], "caution": "The crystal's structure or ground state is in some doubt; see the notes after the results.", "structure": {"cell": {"a": 8.371}, "sites": [["Rb", "8c", 0.25, 0.25, 0.25], ["U", "4a", 0, 0, 0], ["Ta", "4b", 0.5, 0.5, 0.5], ["O", "24e", 0.2601, 0, 0]], "relaxed_in": "r²SCAN+U (U = 1 eV on uranium)", "starting_structure": "a calculated one from the Alexandria database"}, "values": {"filled_shells": {"Rb 4p": {"electrons_per_atom": 5.9, "centre_eV": -9.13, "lower_mark_eV": -9.3, "upper_mark_eV": -8.2}, "U 6d": {"electrons_per_atom": 1.6, "centre_eV": -3.53, "lower_mark_eV": -7.0, "upper_mark_eV": -2.2}, "U 5f": {"electrons_per_atom": 2.5, "centre_eV": -1.39, "lower_mark_eV": -3.5, "upper_mark_eV": 0.0}, "Ta 5d": {"electrons_per_atom": 2.3, "centre_eV": -3.9, "lower_mark_eV": -5.4, "upper_mark_eV": -2.9}, "O 2p": {"electrons_per_atom": 4.8, "centre_eV": -2.53, "lower_mark_eV": -4.5, "upper_mark_eV": -1.1}}, "shares_within_0.3_eV_of_the_valence_band_top_percent": {"U 5f": 99, "the rest": 1}, "shares_within_0.3_eV_of_the_conduction_band_bottom_percent": {"U 5f": 76, "Ta 5d": 15, "O 2p": 5, "U 6d": 2, "the rest": 2}, "shares_of_the_highest_filled_state_percent": {"U 5f": 99, "the rest": 1}, "shares_of_the_lowest_empty_state_percent": {"U 5f": 80, "Ta 5d": 17, "O 2p": 2, "the rest": 2}}, "ground_state": {"method": "r²SCAN+U", "program": "dft", "energy_above_hull_meV_per_atom": 12, "magnetic_order": "antiferromagnetic"}, "notes_on_the_results": {"notes": ["The highest energy at which Rb 4p holds most of the states is −8.94 eV, and the next band begins 3.55 eV above that.", "The remaining notes are on the crystal's structure and ground state.", "The electrons with a U may settle in several states, and this is the lowest that a search found in this cell."]}, "run_times": {"this_property": ["r²SCAN+U single point with density of states (20 atoms, 5×5×5 k-mesh, 11×11×11 k-mesh for the density of states, spin-polarised): 40 s on 16 vCPUs (AMD EPYC)."]}}